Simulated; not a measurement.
{"formula": "Tl2CaHfO6", "space_group": "R3", "property": "orbital make-up of the electronic states", "method": {"name": "r²SCAN, with Löwdin's projections of the states", "program": "our DFT code", "known_error": "In our tests on 61 crystals, our DFT code and VASP agreed within 0.05 eV on a centre and 1 point on a share nine times in ten, but another choice of orbitals often changes a share by 10 to 60% of itself, and typically moves a centre by 0.1 eV, or by 0.3 for an early metal's d and 0.7 for a metal's p."}, "notes": ["Our DFT code projects the states on free atoms' orbitals, made orthogonal by Löwdin's method, and our own script averages over energy, so counts and shares are approximate.", "A shell's centre is the mean energy of the middle 80% of its filled states, over all its element's atoms, and its marks are the means around their 10% and 90% points. Its count includes its share of the bonds, so a formally empty shell has one too.", "What a shell has below the lowest energy that is counted, as in the 2s bands of N, O and F, is left out, so its count can be short.", "Energies are from the valence-band top, and states are counted down to −12 eV, or −17 for Tl 6s. A shell may have gaps between its marks, so its centre is a mean and needn't be a level. Weight in a distant band can pull a mark far out, and the centre too.", "The shares of the highest filled and the lowest empty state are means over any states that are degenerate with them. Those within 0.3 eV can differ, since a flatter band nearby can outweigh that state.", "The rest of the states lies in shells that aren't named, such as most elements' outer s, or in no orbital, as between the atoms. Most metals' empty p shells aren't projected on, so their neighbours' counts and shares take in part of that weight.", "The empty d shell of Ca is projected on for the shares, and not for the counts.", "The d shell of Ca is wide enough to take in part of the neighbours' states, so its weight in the filled states can be too high.", "These states are calculated without spin–orbit coupling, which would split Hf 5d and Tl 6p.", "The remaining notes are on the crystal's structure and ground state.", "The gap in r²SCAN is typically 20 to 30% too narrow, by our tests."], "values": {"filled_shells": {"Tl 6s": {"electrons_per_atom": 0.8, "centre_eV": -5.02, "lower_mark_eV": -7.3, "upper_mark_eV": -3.0}, "Tl 6p": {"electrons_per_atom": 0.7, "centre_eV": -2.53, "lower_mark_eV": -4.0, "upper_mark_eV": -1.1}, "Hf 5d": {"electrons_per_atom": 1.7, "centre_eV": -2.74, "lower_mark_eV": -5.3, "upper_mark_eV": -1.2}, "O 2p": {"electrons_per_atom": 5.0, "centre_eV": -1.63, "lower_mark_eV": -4.0, "upper_mark_eV": -0.3}}, "shares_within_0.3_eV_of_the_valence_band_top_percent": {"O 2p": 92, "Ca 3d": 1, "Tl 6p": 1, "Hf 5d": 1, "the rest": 5}, "shares_within_0.3_eV_of_the_conduction_band_bottom_percent": {"O 2p": 39, "Tl 6s": 28, "Tl 6p": 1, "the rest": 31}, "shares_of_the_highest_filled_state_percent": {"O 2p": 93, "Tl 6p": 1, "the rest": 6}, "shares_of_the_lowest_empty_state_percent": {"O 2p": 37, "Tl 6s": 28, "the rest": 35}}, "structure": {"cell": {"a": 5.681, "c": 14.981}, "sites": [["Tl", "3a", 0, 0, 0], ["Tl", "3a", 0, 0, 0.4983], ["Ca", "3a", 0, 0, 0.7198], ["Hf", "3a", 0, 0, 0.2166], ["O", "9b", 0.0332, 0.3378, 0.2797], ["O", "9b", 0.0544, 0.6668, 0.7869]], "relaxed_in": "r²SCAN", "starting_structure": "a calculated one from the Alexandria database"}, "ground_state": {"method": "r²SCAN", "program": "our DFT code", "energy_above_hull_meV_per_atom": 65, "magnetic_order": "none"}, "run_times": {"this_property": ["Our DFT code, r²SCAN single point with density of states, 2 runs (10 atoms, 6×6×6 k-mesh, 12×12×12 k-mesh for the density of states): 42 to 50 s each on 16 vCPUs (Intel Xeon).", "Of these, the runs added for the analysis of the shells (methods run: r²SCAN) used 13 vCPU-minutes.", "Of these, the runs added for the analysis of the band edges (methods run: r²SCAN) used 11 vCPU-minutes.", "A calculation may also rest on runs that weren't added for it."]}}